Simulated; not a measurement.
{"formula": "V2P2O7", "space_group": "C2/m", "property": "relaxed structure and formation energy", "method": {"name": "r²SCAN+U (U = 1 eV on V)", "program": "dft", "known_error": "On oxides and halides with a U in our tests, it missed measured formation enthalpies by 0.03 eV per atom and volumes by 1% on average. Its competing phases and elements may have used any of our builds. Put on one zero, their energies agreed within 0.13 meV per atom in nine of ten, but about one magnetic run in fifty ended in another state."}, "notes": ["A learned potential took the relaxation's first steps, and DFT finished it. No distortion of lower symmetry was looked for, except any that an order of spins or orbitals brings, so the crystal may be unstable against one.", "The hull is built from a list of measured and predicted phases of these elements, in the same method. Most of those were relaxed by a learned potential and then loosely by DFT, which in a few left the potential's cell as it was.", "The energies of the metals with a U, and of O₂, F₂ and Cl₂, each have a shift that is fitted to measured formation enthalpies.", "A label such as O1 counts that element's sites, in the structure's order.", "The formation energy is relative to V's fitted energy, black P (measured enthalpies usually start from red P or else from white P, which lies higher) and O₂'s fitted energy.", "The relaxed crystal is itself among the listed phases, one from the Materials Project.", "Its gap is called direct or indirect in the zone of the magnetic cell, which is twice as large as the crystal's primitive cell and folds its bands.", "In our tests on oxides, the gap in r²SCAN with a U missed measured ones by 0.5 eV on average, and was about as often too wide as too narrow.", "r²SCAN+U can choose the wrong magnetic order, or give one to a crystal that really has none."], "values": {"formation_energy_eV_per_atom": -2.461, "energy_above_hull_meV_per_atom": 23, "band_gap_eV": 3.31, "gap_is_direct": false, "least_direct_gap_eV": 3.36, "density_g_per_cm3": 3.71, "volume_Å3_per_atom": 11.22, "magnetic_order": "antiferromagnetic", "kind_of_order_is_decided_in_this_method": true, "net_moment_μB_per_formula_unit": 0.0, "dimensions_of_bonding": 3, "is_polar": false, "nearest_neighbours_Å": {"P–O": 1.52, "V–O": 2.11}, "neighbours": {"V": "6 O (2 at 2.11, 2 at 2.17 and 2 at 2.23 Å)", "P": "4 O (3 at 1.52 and 1 at 1.57 Å)", "O1": "2 P at 1.57 Å (180° apart)", "O2": "1 P at 1.52 Å and 2 V at 2.11 Å", "O3": "1 P at 1.52 Å and 2 V at 2.17 and 2.23 Å"}, "shortest_distances_of_other_pairs_Å": {"V–V": 3.13}, "lowest_mixture_of_other_formulas": [{"formula": "VPO4", "space_group": "Cmcm", "share_of_atoms": 0.727, "formation_energy_eV_per_atom": -2.574, "structure_is_from": "the Materials Project"}, {"formula": "V2O(PO4)", "space_group": "I4_1/amd", "share_of_atoms": 0.242, "formation_energy_eV_per_atom": -2.524, "structure_is_from": "the Materials Project"}, {"formula": "P", "share_of_atoms": 0.03}], "energy_above_that_mixture_meV_per_atom": 23}, "structure": {"cell": {"a": 6.56, "b": 8.458, "c": 4.532, "beta": 100.98}, "sites": [["V", "4g", 0, 0.3149, 0], ["P", "4i", 0.2193, 0, 0.4102], ["O", "2c", 0, 0, 0.5], ["O", "4i", 0.3698, 0, 0.711], ["O", "8j", 0.2316, 0.1503, 0.229]], "relaxed_in": "r²SCAN+U (U = 1 eV on V)", "before_relaxation": {"source": "a calculated one from the Alexandria database", "space_group": "C2/m", "cell": {"a": 6.655, "b": 8.655, "c": 4.56, "beta": 101.29}, "sites": [["V", "4g", 0, 0.3135, 0], ["P", "4i", 0.218, 0, 0.4098], ["O", "2c", 0, 0, 0.5], ["O", "4i", 0.3694, 0, 0.7109], ["O", "8j", 0.2295, 0.1484, 0.2285]]}}, "notes_on_the_results": {"notes": ["Through its 6 O, V shares edges with 3 V, and corners with 6 P. Through its 4 O, P shares corners with 6 V and 1 P (P–O–P 180°).", "Another structure of this formula, one from the Materials Project in space group P2_1/c, lies 7 meV per atom below the crystal. That structure has a formation energy of −2.467 eV per atom and 11.1 Å³ per atom, and is listed with 22 atoms in its primitive cell. On its own mesh of k-points, that structure's gap is 3.3 eV in r²SCAN+U (a full calculation may find another magnetic order, and a gap that differs by about 1 eV).", "Occupations of the d shells' natural orbitals, out of 1 for each spin, with U = 1 eV on V: V, majority 0.99 × 3, 0.12, 0.11 and minority 0.11, 0.10, 0.03 × 3."]}, "run_times": {"relaxation_and_ground_state": ["The learned potential PET-OMat, first guess at the structure, which DFT may not use (11 atoms): 8 s on 4 vCPUs (AMD EPYC).", "r²SCAN+U single point, 12 runs: from 9 s (11 atoms, 80 k-points, light settings) to 11 s (11 atoms, 96 k-points, spin-polarised, light settings) on 4 vCPUs (AMD EPYC), summing to 2.0 min.", "r²SCAN+U single point, 6 runs (spin-polarised): from 7 s (22 atoms, 40 k-points, light settings) to 12 s (22 atoms, 144 k-points) on 16 vCPUs (AMD EPYC), summing to 52 s.", "r²SCAN+U relaxation, 2 runs (spin-polarised, 7 steps): 11 s (11 atoms, 80 k-points) and 14 s (22 atoms, 45 k-points) on 16 vCPUs (AMD EPYC).", "r²SCAN+U single point with band energies, 2 runs (22 atoms, 144 k-points, spin-polarised): 13 s (bands at 21 k-points) and 23 s (bands at 89 k-points) on 16 vCPUs (AMD EPYC).", "Together these used 39 vCPU-minutes."]}}